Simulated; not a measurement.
{"film": "amorphous In–Ga–Zn oxide (In:Ga:Zn = 2:1:2)", "defect": "two H in an oxygen vacancy", "method": "Plane-wave PAW DFT in VASP 6.6.1, with the potentials In_d, Ga_d_GW, Zn, O and H, at 450 eV, in a periodic amorphous cell of about 72 metal atoms, made self-consistent at the one k-point (¼, ¼, ¼). Each run begins with a rough one in PBEsol, which in a charged cell gives a BRMIX warning, as it starts from neutral atoms. Every run is a single point at a structure that r²SCAN relaxed in our DFT code, in a cell that a learned potential had quenched. A defect's structure is a minimum from a search about one site. It needn't be the lowest there, nor its charge the stable one. The cell has one defect for about 100 O, and a uniform background cancels any charge. Its O are matched to the perfect film's by the least movement, which also names any vacant site, and a distance from the defect is from the nearest of that site and its H. r²SCAN and LAK are meta-GGAs, and HSE06 is a screened hybrid. A quadrupole coupling, as NMR sees it, is C_Q = eQV_zz/h, where V_zz is the largest principal value in size of the electric field gradient at the nucleus, with the atoms at rest and no spin. η is that tensor's asymmetry, from 0 to 1, and near 1 the sign of C_Q means little. Q is 2.85783 for ²H, −25.58 for ¹⁷O, 772 for ¹¹⁵In, 107 for ⁷¹Ga and 122 for ⁶⁷Zn, in mb (Pyykkö, Mol. Phys. 116, 1328, 2018), the last good to 8%. The cores are frozen, so their polarisation is left out. The atoms described are any H, any hydroxyl's O, the nearest metal to any H on metal and, where electrons are trapped, the nearby metal or pair of metals whose spheres gain most s electrons in r²SCAN. Beside an H, those must also match the metals that hold the electrons in our DFT code. If that leaves no O or no metal, the most changed one is added, which is that within 4 Å whose 1s level the defect moves most, up or down. In, Ga and Zn count as bonded to O within 2.65, 2.35 and 2.5 Å, and to H within 2.45, 2.2 and 2.25, and H to O within 1.3.", "film's_making": "The film is modelled by 7 cubic, periodic and stoichiometric cells of 161 atoms, with no surface and no hydrogen of their own. A learned potential cooled each from a melt, at 10 K/ps from 1,900 to 700 K, at no pressure. 1 more of this film's cells was dropped for beginning to crystallise. r²SCAN relaxed the cells to zero pressure, though a cube keeps a shear stress of about 1 GPa, and aged them: it put a vacancy (neutral, and +2) or a proton at each O, or a hydride beside each metal atom, relaxed, undid that and relaxed again, and kept any form that was over 0.04 eV lower with no O–O or metal–metal bond. A wider search can still find lower ones. A sputtered or ALD film isn't made so, and its structure may differ.", "known_errors": "Against PySCF's r²SCAN with all electrons in 11 small molecules, the gradients at In, Ga and Zn were on average 10 to 12% too small with the usual potentials, and 2 to 4% with semicore ones, which free the next s and p shells. With either they were about 4% too small at O, and 3% too large at H. In four cells of amorphous InGaZnO₄, semicore potentials raised In's by 10%, Ga's by 9% and Zn's by 4%. No value here is corrected for that. In five defects' cells with the usual potentials, a cutoff of 600 eV or four k-points moved an element's in r²SCAN by under 1% on average. No larger cell was tried, and no second code has repeated a film.", "lab_check": "Against seven measured couplings of Zn, Ga and O in crystalline oxides and hydroxides, r²SCAN's median miss was 20%, which misses our bar of 15%, LAK's 20% and HSE06's 18%. r²SCAN's were 20 to 26% too small at three Ga, 43% at the one Zn, and up to 17% too large at three O. With semicore potentials, which we tried afterwards, its median miss was 18%. We found none at In or H, or in a film.", "series": "Quadrupole couplings: pairs of H in oxygen vacancies in amorphous In–Ga–Zn oxide (In:Ga:Zn = 2:1:2)", "cell": {"name": "cell 2, site 93", "atoms_with_no_defect": "In28 Ga14 Zn28 O91", "side_Å": 12.71, "film's_density_g/cm³": 6.03}, "charge": "+2", "hydrogen_is": "one H on metal and a hydroxyl", "metals_about_the_vacant_site_in_the_perfect_film": "In2GaZn", "atoms_within_4_Å_of_the_defect_or_described_below,_by_their_numbers_in_this_cell,_xyz_in_Å": "the vacant site: -0.25 -0.10 -0.23; H 160: 0.00 0.00 0.00; H 161: 0.99 2.51 0.54; O 83: 0.11 2.98 0.73; O 139: 2.35 1.98 -0.05; Zn 44: 1.60 0.10 -0.18; In 24: -1.47 -0.66 1.46; O 128: -2.07 -1.43 -0.43; Ga 36: 1.84 2.87 -1.58; Ga 28: -0.74 -2.09 -1.42; Ga 32: 0.52 4.86 0.66; Zn 61: 0.18 2.72 2.83; In 6: -1.47 2.15 -0.68; O 90: 2.12 2.68 3.00; O 113: 0.54 -1.38 -2.50; O 155: 1.74 4.66 -1.04; O 93: 0.24 2.15 -2.14; O 109: -2.74 0.96 0.74; O 149: -0.51 0.78 2.72; O 118: 2.38 -0.25 1.63; In 23: 3.50 1.63 1.84; Zn 59: 0.54 0.39 -3.24; O 122: -0.02 -3.31 -0.23; O 97: 2.08 5.41 1.55; O 132: -2.62 1.15 -2.12; O 102: 2.90 -0.12 -1.64; O 73: -0.35 4.78 2.67; O 98: -0.25 -2.04 2.73; Ga 40: 2.82 4.34 2.87; In 13: -3.67 -0.20 -0.95; O 72: 4.30 3.71 1.55; O 80: -2.23 4.03 -0.64; In 3: 0.95 -0.53 3.61; In 16: 3.75 5.10 -0.03", "nuclei": [{"nucleus": "²H of atom 160", "is": "an H on metal", "neighbours_(and_how_many_O_each_metal_has)": "Zn at 1.61 Å (3 O), In at 2.17 Å (5 O); nearest O at 2.56 and 2.88 Å", "C_Q_MHz": {"r²SCAN": 0.063, "LAK": 0.065, "HSE06": 0.064}, "η": {"r²SCAN": 0.1, "LAK": 0.1, "HSE06": 0.11}}, {"nucleus": "²H of atom 161", "is": "a hydroxyl's H", "neighbours_(and_how_many_O_each_metal_has)": "nearest O at 1.017 and 1.58 Å; its O has Ga at 1.93 Å (5 O), Zn at 2.12 Å (5 O), In at 2.27 Å (5 O)", "C_Q_MHz": {"r²SCAN": 0.153, "LAK": 0.149, "HSE06": 0.153}, "η": {"r²SCAN": 0.02, "LAK": 0.02, "HSE06": 0.02}}, {"nucleus": "¹⁷O of atom 83", "is": "a hydroxyl's O", "neighbours_(and_how_many_O_each_metal_has)": "Ga at 1.93 Å (5 O), Zn at 2.12 Å (5 O), In at 2.27 Å (5 O); H at 1.017 Å", "from_the_defect_Å": 1.02, "in_the_perfect_film": "Ga at 1.85 Å (5 O), Zn at 2.00 Å (5 O), In at 2.18 Å (6 O)", "moved_from_there_Å": 0.15, "in_the_perfect_film_in_r²SCAN": {"C_Q_MHz": 4.06, "η": 0.94}, "C_Q_MHz": {"r²SCAN": 3.42, "LAK": 3.58, "HSE06": 3.47}, "η": {"r²SCAN": 0.84, "LAK": 0.94, "HSE06": 0.81}}, {"nucleus": "⁶⁷Zn of atom 44", "is": "the nearest metal to an H on metal", "neighbours": "O at 1.97, 2.01 and 2.03 Å; H at 1.61 Å; nearest metal Ga at 3.05 Å", "from_the_defect_Å": 1.61, "in_the_perfect_film": "O at 1.88, 1.99, 2.00 and 2.12 Å; nearest metal Ga at 2.82 Å", "moved_from_there_Å": 0.07, "in_the_perfect_film_in_r²SCAN": {"C_Q_MHz": 30.8, "η": 0.57}, "C_Q_MHz": {"r²SCAN": -19.3, "LAK": -19.7, "HSE06": -20.0}, "η": {"r²SCAN": 0.86, "LAK": 0.87, "HSE06": 0.83}}], "other_atoms_within_4_Å": {"columns": "the atom (and its neighbours), its distance from the defect in Å, C_Q in MHz in the perfect film in r²SCAN, the same here in r²SCAN, LAK and HSE06, and η here in r²SCAN", "rows": ["O 139 (InGaZn, was InGa2Zn) 1.58 -3.36 -3.48 -3.29 -3.70 0.53", "In 24 (5 O and 1 H, was 6 O) 2.15 129 217 215 228 0.68", "O 128 (In2Ga, was In2GaZn) 2.26 2.77 4.82 4.55 5.01 0.48", "Ga 36 (4 O) 2.31 10.0 9.1 9.1 9.5 0.53", "Ga 28 (4 O, was 5 O) 2.37 -31.1 -24.9 -25.0 -25.9 0.79", "Ga 32 (5 O) 2.40 27.1 22.3 22.6 23.1 0.98", "Zn 61 (5 O) 2.44 14.5 5.0 5.0 4.9 0.92", "In 6 (5 O, was 6 O) 2.60 202 -181 -179 -192 0.49", "O 90 (InGaZn) 2.71 4.06 4.24 3.91 4.44 0.47", "O 113 (InGaZn) 2.72 5.01 4.41 4.13 4.60 0.29", "O 155 (InGa3) 2.77 -2.01 1.69 1.60 1.68 0.34", "O 93 (InGaZn2) 2.80 -1.37 -1.78 -1.67 -1.90 0.61", "O 109 (In3Ga) 2.87 -1.17 -1.38 -1.34 -1.42 0.32", "O 149 (In3Zn) 2.88 2.90 3.25 3.10 3.35 0.38", "O 118 (In2GaZn) 2.90 -1.97 -1.88 -1.88 -1.89 0.31", "In 23 (6 O) 2.96 177 145 143 152 0.88", "Zn 59 (4 O) 3.15 18.3 -21.4 -21.7 -22.3 0.93", "O 122 (In2Ga) 3.22 5.21 5.24 4.90 5.50 0.59", "O 97 (InGa2) 3.26 -2.82 -2.88 -2.74 -3.01 0.79", "O 132 (In3) 3.28 4.92 4.98 4.43 5.35 0.29", "O 102 (InGaZn) 3.34 2.93 4.44 4.15 4.64 0.24", "O 73 (InGaZn2) 3.39 3.51 3.24 3.10 3.38 0.60", "O 98 (In4) 3.41 -0.91 -0.70 -0.61 -0.79 0.35", "Ga 40 (5 O) 3.49 24.0 24.9 25.2 25.9 0.98", "In 13 (5 O) 3.50 264 307 302 326 0.46", "O 72 (In3Ga) 3.66 2.61 2.41 2.31 2.51 0.34", "O 80 (In2Zn) 3.75 5.57 5.02 4.65 5.30 0.14", "In 3 (6 O) 3.77 -301 -282 -279 -297 0.91", "In 16 (6 O) 3.83 166 201 200 212 0.69"]}, "run_times": ["r²SCAN ground state, with core levels and field gradients, in VASP, 2 runs (161 to 162 atoms): 639 to 644 s each on 16 vCPUs (AMD EPYC).", "LAK ground state, with core levels and field gradients, in VASP (162 atoms): 801 s on 16 vCPUs (AMD EPYC).", "HSE06 ground state, with core levels and field gradients, in VASP (162 atoms): 3,015 s on 16 vCPUs (Intel Xeon)."]}